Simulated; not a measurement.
{"formula": "CoAs3", "space_group": "Im-3", "property": "a U for most anions' p and metals' d shells, and the gap", "method": {"name": "ACBN0, starting from the crystal as relaxed in r²SCAN", "program": "Octopus 16.4; Quantum ESPRESSO 7.5", "run_in": "PBEsol+U by ACBN0", "as_run": ["Octopus calculated a U, less its J, for each shell below, from its own orbitals and occupations by ACBN0, self-consistently in PBEsol, without spin or spin–orbit coupling and with no atom moved."], "in_general": "ACBN0 gives most anions' p shells and most metals' filled or filling d shells a U, from their Hartree–Fock energy, self-consistently in PBEsol without spin–orbit coupling. Its orbitals aren't orthogonalised, which can change gaps by 1 eV. A magnet starts from its ground state's order, and its orbitals' states aren't searched. On 67 crystals, four magnetic, our tests missed measured gaps by 0.5 eV on average, and by up to 2.4. Octopus calculates the U's and the bands, and Quantum ESPRESSO checks the gap with the same U's. Our own scripts read the gaps from them."}, "notes": ["Octopus calculated a U, less its J, for each shell below, from its own orbitals and occupations by ACBN0, self-consistently in PBEsol, without spin or spin–orbit coupling and with no atom moved.", "Hubbard U: Co 3d 6.69 and As 4p 4.25 eV. No other shell gets one. A state counts towards a U by its share on that shell, so the U is smaller, often by half, where the shell's band mixes with another.", "The band edges were sought on the k-mesh, and at the ground state's own edges and nearest valleys."], "values": {"band_gap_by_ACBN0_in_eV": null, "mean_U_of_the_most_electronegative_anion's_p_shell_by_ACBN0_in_eV": null}, "structure": {"cell": {"a": 8.201}, "sites": [["Co", "8c", 0.25, 0.25, 0.25], ["As", "24g", 0, 0.1507, 0.3418]], "relaxed_in": "r²SCAN", "starting_structure": "a measured one from the Crystallography Open Database"}, "notes_on_the_results": {"notes": ["Warning: ACBN0 is not settled, since Quantum ESPRESSO, which checks each of its gaps with the same U's, couldn't complete that here. So the values below may be far off, and don't count as results.", "Band gap: those U's give none."]}, "run_times": {"this_calculation": ["Octopus, PBEsol ACBN0 self-consistent DFT+U ground state with a second run without U (16 atoms, 2×2×2 k-mesh, 42×42×42 real-space grid): 2.7 h on 16 vCPUs (AMD EPYC)."]}}